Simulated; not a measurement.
{"formula": "Au2AgAl", "space_group": "Imm2", "property": "Bader charges", "method": {"name": "r²SCAN, with Bader's analysis of the density", "program": "our DFT code", "known_error": "In our tests on over 100 crystals, our DFT code's and VASP's mean charges of an element differed by 0.01 e in the median, and by about 0.3 e at most, in perchlorates, where our DFT code's match a calculation with all the electrons."}, "notes": ["Sites are numbered by element in the order of the structure's list, and are given only where an element's atoms differ by 0.05 e or more.", "A Bader charge is not an oxidation state: in a salt it's usually smaller, and in an alloy it also counts how the atoms share the space.", "Our own script averages the atoms' charges, and gives any maximum of the density on a bond between two like atoms of a non-metal or metalloid to those atoms.", "Electrons between the atoms, as in an electride, count as an atom's unless the density has a maximum there.", "The values leave out spin–orbit coupling."], "caution": "The crystal's structure or ground state is in some doubt; see the notes after the results.", "structure": {"cell": {"a": 3.617, "b": 4.234, "c": 8.726}, "sites": [["Au", "2a", 0, 0, 0], ["Au", "2b", 0, 0.5, 0.2332], ["Ag", "2a", 0, 0, 0.4616], ["Al", "2b", 0, 0.5, 0.7201]], "relaxed_in": "r²SCAN", "starting_structure": "a calculated one from the Alexandria database"}, "values": {"mean_charges_e": {"Au": -0.82, "Ag": -0.04, "Al": 1.69}, "charges_of_unlike_sites_e": {"Au1": -0.78, "Au2": -0.87}, "mean_basin_volumes_Å3": {"Au": 21.1, "Ag": 16.5, "Al": 8.1}}, "ground_state": {"method": "r²SCAN", "program": "our DFT code", "energy_above_hull_meV_per_atom": 58, "magnetic_order": "none"}, "notes_on_the_results": {"notes": ["The remaining notes are on the crystal's structure and ground state.", "Another structure of this formula, one from Alexandria in space group P4/mmm, lies 45 meV per atom below the crystal."]}, "run_times": {"this_property": ["Our DFT code, r²SCAN single point with Bader charges (4 atoms, 3,072 k-points): 43 s on 4 vCPUs (AMD EPYC)."]}}